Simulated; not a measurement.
{"formula": "Rb2HgSnTe4", "space_group": "I-42m", "property": "piezoelectric response", "method": {"name": "r²SCAN+rVV10, from the Berry phases and stresses of strained cells, the Born charges and the vibrations at Γ, at 0 K, with the response to a field in r²SCAN", "program": "dft", "known_error": "In our tests of r²SCAN on three crystals like wurtzite, d₃₃ was 2 to 20% from the measured one, and a soft crystal's coefficients, or those whose electrons' and atoms' parts largely cancel, can be much further off."}, "notes": ["The coefficients are the independent ones of one domain, in Voigt's notation, with x along a and y in the plane of a and b. e is for a held strain, and d for a free crystal. Both change sign in the inverted crystal.", "The values leave out spin–orbit coupling.", "The remaining notes are on the crystal's structure and ground state.", "Without spin–orbit coupling, a narrow gap in r²SCAN+rVV10 of a compound of Sb, Te, Hg or Tl can be too wide as well as too narrow.", "With spin–orbit coupling a gap in r²SCAN+rVV10 is usually too narrow, so it needn't be nearer the real one than the gap without."], "structure": {"cell": {"a": 8.789, "c": 7.418}, "sites": [["Rb", "4c", 0, 0.5, 0], ["Hg", "2a", 0, 0, 0], ["Sn", "2b", 0, 0, 0.5], ["Te", "8i", 0.1726, 0.1726, 0.2615]], "relaxed_in": "r²SCAN+rVV10", "starting_structure": "a measured one from the Crystallography Open Database"}, "values": {"largest_longitudinal_e_C_per_m2": 0.12, "largest_longitudinal_d_pC_per_N": 5.7, "largest_shear_d_pC_per_N": 12.4, "size_of_hydrostatic_d_pC_per_N": 0.0, "largest_longitudinal_g_mV_m_per_N": 57.3, "largest_thickness_coupling_k2_percent": 0.5, "largest_shear_thickness_coupling_k2_percent": 1.9, "largest_clamped_film_e31f_C_per_m2": 0.16, "largest_harvesting_figure_GPa": 0.27, "e_C_per_m2": {"e14": 0.13, "e36": 0.06}, "d_pC_per_N": {"d14": 12.4, "d36": 4.9}, "elastic_constants_GPa": {"C11": 33.7, "C12": 12.8, "C13": 10.3, "C33": 48.1, "C44": 10.8, "C66": 11.2}}, "ground_state": {"method": "r²SCAN+rVV10", "program": "dft", "energy_above_hull_meV_per_atom": 0, "magnetic_order": "none"}, "notes_on_the_results": {"notes": ["The longitudinal e is largest in size along (x, y, z) = (0.58, 0.58, 0.58), at +0.12 C/m². Of that, −0.04 comes from the electrons with the atoms held, and +0.16 from the atoms' shifts, to which the vibration at 63 cm⁻¹ (71% Rb, 17% Hg and 10% Te, by kinetic energy) gives +0.13.", "A plate's most nearly longitudinal thickness vibration has a coupling k² of up to 0.5%, with the plate's normal along (x, y, z) = (0.60, 0.60, 0.53). Along it, the static permittivity with the cell held is 11.1, and the stiffness against stretching is 34 GPa. A shear thickness vibration's k² is up to 1.9%, with the normal along the lattice's [110]. Its motion is along (x, y, z) = (0.00, 0.00, 1.00), with an e of 0.13 C/m² in size and a stiffness at zero field of 10.8 GPa. The static permittivity along that normal is 9.6.", "In a film that its substrate holds in the plane, the transverse coefficient e₃₁,f, which is the charge on its faces for a stretch in the plane, is up to 0.16 C/m² in size, with the film's normal along (x, y, z) = (0.49, 0.76, 0.43). With that normal, e₃₁,f is −0.16 C/m² for a stretch along (x, y, z) = (−0.52, −0.14, 0.84), against −0.04 for one across that. Of the −0.16, +0.08 comes from the electrons with the atoms held, and −0.24 from the atoms' shifts, to which the vibration at 63 cm⁻¹ (71% Rb, 17% Hg and 10% Te, by kinetic energy) gives −0.20. The harvesting figure e₃₁,f²/ε is up to 0.27 GPa, with the normal along (x, y, z) = (0.45, 0.80, 0.39), where the film's relative permittivity is 10.5.", "In size, the largest longitudinal d is 5.7 pC/N, along (x, y, z) = (0.58, 0.58, 0.58). The largest voltage coefficient g of a plate with electrodes on its faces, which is d over the free crystal's permittivity, both along its normal, is 57.3 mV m/N, along (x, y, z) = (0.60, 0.60, 0.52). The largest shear coefficient of any cut is 12.4 pC/N in size, with the field along a, and the shear in the plane normal to the field. The crystal isn't polar, so an equal pressure on all sides gives no polarisation."]}, "run_times": {"this_property": ["r²SCAN+rVV10 finite-difference Γ-point phonons with their ground state (8 atoms, 5×5×5 k-mesh): 59 s on 16 vCPUs (AMD EPYC).", "r²SCAN DFPT permittivity and Born charges with their ground state (8 atoms, 5×5×5 k-mesh, further k-points of its own for the field's response): 29 s on 16 vCPUs (AMD EPYC).", "r²SCAN+rVV10 single point with Berry-phase polarisation, 5 runs (8 atoms, 5×5×5 k-mesh): 17 to 43 s each on 4 vCPUs (AMD EPYC), summing to 2.2 min.", "Together these used 32 vCPU-minutes."]}}